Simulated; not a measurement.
{"formula": "V2Te3", "space_group": "C2/m", "property": "band gap", "method": {"name": "HSE06, without phonons or spin–orbit coupling", "program": "dft", "known_error": "In our tests HSE06 left no gap in two magnets that are measured to have one of about 1 eV or more."}, "notes": ["The calculation keeps the crystal's symmetry, so it could miss a gap that needs orbitals or charges to order, or atoms to pair.", "The remaining notes are on the crystal's structure and ground state.", "r²SCAN+rVV10 can give a metal moments that are too large, or that the real one lacks, and can choose the wrong order.", "r²SCAN's large moments on V made several metals' volumes over 5% too large in our tests."], "caution": "The crystal's structure or ground state is in some doubt; see the notes after the results.", "structure": {"cell": {"a": 13.894, "b": 4.109, "c": 10.223, "beta": 123.62}, "sites": [["V", "4i", 0.1283, 0, 0.3449], ["V", "4i", 0.2476, 0, 0.1537], ["Te", "4i", 0.1134, 0, 0.8292], ["Te", "4i", 0.3663, 0, 0.4752], ["Te", "4i", 0.3878, 0, 0.8521]], "relaxed_in": "r²SCAN+rVV10", "starting_structure": "a calculated one from the Alexandria database"}, "values": {"band_gap_eV": 0.0}, "ground_state": {"method": "r²SCAN+rVV10", "program": "dft", "energy_above_hull_meV_per_atom": 36, "band_gap_eV": 0.0, "band_gap_with_spin_orbit_eV": 0.0, "magnetic_order": "antiferromagnetic"}, "notes_on_the_results": {"notes": ["The remaining notes are on the crystal's structure and ground state.", "The crystal's relaxation moved far from the starting structure.", "The crystal's strongest bonds, judged by their lengths, formed layers before its relaxation, and now form a three-dimensional network.", "Another structure of this formula, one built by analogy in space group P-1, lies 31 meV per atom below the crystal."]}, "run_times": {"this_property": ["HSE06 single point with band energies (10 atoms, 81 k-points, bands at 11 k-points, spin-polarised): 16 min on 16 vCPUs (AMD EPYC).", "PBEsol+U single point, 2 runs (10 atoms, 16 k-points, spin-polarised): 11 to 13 s each on 4 vCPUs (AMD EPYC).", "PBEsol+U search for the lowest filling of the orbitals (10 atoms, 16 k-points, spin-polarised, light settings): 13 s on 4 vCPUs (AMD EPYC).", "HSE06 single point with band energies (10 atoms, 81 k-points, bands at 11 k-points, spin-polarised): 2.0 min on 16 vCPUs (AMD EPYC).", "Together these used 4.7 vCPU-hours."]}}